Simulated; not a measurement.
{"formula": "La2Ni4CuP3", "space_group": "P-4m2", "property": "electric field gradients and quadrupole couplings", "method": {"name": "r²SCAN", "program": "our DFT code", "known_error": "In our tests on 74 crystals, 83 quadrupole couplings of various elements lay typically 10% from the measured ones, and within 25% four times in five, though small ones can be far off."}, "notes": ["The gradients are for atoms at rest. Vzz is the tensor's principal value of largest size. A coupling is the size of eQVzz/h, for the isotope's tabulated quadrupole moment Q (Stone, IAEA, INDC(NDS)-0833, 2021). A site's number counts its element's sites in the structure's order."], "caution": "Some of these results are doubtful; see the notes after them.", "values": {"sites": {"La": {"Vzz_1e21_V_per_m2": -1.67, "asymmetry": 0.13, "isotope": "139La", "quadrupole_coupling_size_MHz": 8.3, "highest_NQR_line_MHz": 1.78}, "Ni1": {"Vzz_1e21_V_per_m2": 2.07, "asymmetry": 0.0, "isotope": "61Ni", "quadrupole_coupling_size_MHz": 8.09, "highest_NQR_line_MHz": 4.05}, "Ni2": {"Vzz_1e21_V_per_m2": 0.84, "asymmetry": 0.0, "isotope": "61Ni", "quadrupole_coupling_size_MHz": 3.28, "highest_NQR_line_MHz": 1.64}, "Ni3": {"Vzz_1e21_V_per_m2": -2.57, "asymmetry": 0.78, "isotope": "61Ni", "quadrupole_coupling_size_MHz": 10.1, "highest_NQR_line_MHz": 5.52}, "Cu": {"Vzz_1e21_V_per_m2": 3.47, "asymmetry": 0.0, "Vzz_axis": "along c", "isotope": "63Cu", "quadrupole_coupling_size_MHz": 18.4, "highest_NQR_line_MHz": 9.22}, "P1": {"Vzz_1e21_V_per_m2": -2.96, "asymmetry": 0.0}, "P2": {"Vzz_1e21_V_per_m2": 1.22, "asymmetry": 0.68}}}, "structure": {"cell": {"a": 4.057, "c": 9.333}, "sites": [["La", "2g", 0, 0.5, 0.2481], ["Ni", "1a", 0, 0, 0], ["Ni", "1b", 0.5, 0.5, 0], ["Ni", "2g", 0, 0.5, 0.6226], ["Cu", "1c", 0.5, 0.5, 0.5], ["P", "1d", 0, 0, 0.5], ["P", "2g", 0, 0.5, 0.8726]], "relaxed_in": "r²SCAN", "starting_structure": "a calculated one from the Alexandria database"}, "ground_state": {"method": "r²SCAN", "program": "our DFT code", "energy_above_hull_meV_per_atom": 51, "magnetic_order": "none"}, "notes_on_the_results": {"notes": ["By Löwdin's projections, Cu's d orbitals hold 9.74 electrons, and dxy + dx²−y² − (dxz + dyz)/2 − dz² is +0.01, with z along the axis of Vzz. These counts move charge from anions to cations, so they compare only between sites with like neighbours, and to about 0.03 electron. A positive imbalance makes Vzz more positive, but uneven p orbitals, which aren't counted, often outweigh it.", "The gradient at Ni1, Ni2 and Ni3 is less sure than the known error says. In our repeats of gradients over 0.3 × 10²¹ V/m² that passed our other checks, our DFT code's and VASP's sizes differed by over a quarter at 17 of 48 sites of Ni and 12 of 44 of Ir, against 4% of all others.", "At La, Ni1, Ni2, Ni3, P1 and P2, a coarser mesh of k-points may change the gradient by up to a quarter, or by 0.04 × 10²¹ V/m² where it is small."]}, "run_times": {"this_property": ["Our DFT code, r²SCAN single point with electric field gradients (10 atoms, 2,400 k-points): 48 s on 16 vCPUs (AMD EPYC).", "Our DFT code, r²SCAN single point with electric field gradients (10 atoms, 1,210 k-points): 93 s on 4 vCPUs (AMD EPYC).", "Our DFT code, r²SCAN single point (10 atoms, 576 k-points): 60 s on 4 vCPUs (AMD EPYC).", "Together these used 23 vCPU-minutes."]}}